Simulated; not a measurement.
{"material": "amorphous Zr₆₆Si₁₈W₁₆", "family": "amorphous metals", "design": {"base": "Zr", "second": "W", "second_percent": 16, "third": "Si", "third_percent": 18, "fourth": null, "fourth_percent": 0}, "nominal_atomic_percent": {"Si": 18.0, "W": 16.0, "Zr": 66.0}, "method": "One cell of this glass, which learned potentials quenched from the melt and DFT then relaxed. One cell's values scatter about the glass's. So fast a quench leaves more disorder than a real glass has, and the composition may really crystallise or unmix. VASP then calculated the cells in r²SCAN at one k-point, without spin. A cell counts as relaxed if no force is over 0.15 eV/Å. For the moduli, our DFT code relaxed the atoms of this cell further, to a tolerance of 0.01 eV/Å, in r²SCAN at one k-point, at VASP's volume and with spin treated as in VASP. No atom moved by more than 0.03 Å. Our DFT code then relaxed the atoms again under each of six strains, at ±1%. A cell gives no moduli if an atom then moves by over 0.15 Å. One k-point is coarse for a metal, so a finer mesh could move the moduli either way. The moduli are Voigt's averages, an upper bound. Neighbours are counted within the mean of their solid-angle shells, and their means are over the atoms. The mean bond length averages each kind of bond's median. The formation energy is from the elements' crystals and molecules, whose runs had their own cutoff and k-meshes, with no correction.", "check_against_measurements": {"summary": "Against measurements on amorphous metals, this method's mean error, and its root-mean-square error in a change, were: density 3% high and 9% (31 cases); Young's modulus 9% low and 17% (58 cases, and 2 with no value). Over amorphous materials of all sorts, they were 1% high and 2% for 50 bond lengths, and 1% high and 13% for 53 coordination numbers. No formation energy or thermal conductivity was compared. Magnetisations were compared almost only for alloys rich in Fe, Co and Ni. The spins start parallel, so a dilute alloy can keep a moment here and really be no ferromagnet, as Co₄₅Y₅₅ did, with 0.12 T. Moduli for which DFT relaxed the atoms under strain, as here, weren't compared with measurements. In those that were, a learned potential proposed how the atoms shift, which relaxes them less fully, and so gives stiffer values. So this record's method is probably further below measured moduli, on average, than that comparison shows.", "properties": {"density": {"bar": "missed, with an error in a change of 9%, against a bar of 5.5% and 80% for predicting no change", "least_change_taken_as_resolved": "10%"}, "Young's modulus": {"bar": "unchecked", "least_change_taken_as_resolved": "22%"}}}, "atoms_in_the_cell": {"Si": 18, "W": 16, "Zr": 66}, "density_g_per_cm3": 7.661, "youngs_modulus_gpa": 98.718, "mean_coordination": 12.0, "mean_bond_length_angstrom": 3.061, "formation_energy_ev_per_atom": -0.187, "bulk_modulus_gpa": 115.048, "shear_modulus_gpa": 36.374, "failures": [], "structure_from_the_learned_potential": {"cubic_cell_side_angstrom": 12.713, "positions_angstrom": {"Si": [[10.043, 2.849, 0.171], [8.392, 9.228, 7.216], [2.097, 10.008, 9.23], [7.346, 11.144, 0.29], [10.323, 11.303, 11.202], [1.969, 4.199, 8.26], [11.529, 8.87, 1.043], [4.672, 8.352, 0.818], [0.134, 5.227, 10.135], [2.14, 9.709, 4.425], [8.457, 2.311, 6.193], [8.97, 6.327, 10.142], [3.259, 0.71, 6.069], [0.739, 1.443, 12.521], [7.213, 7.563, 4.153], [5.723, 1.191, 10.062], [6.63, 10.207, 8.638], [6.796, 11.772, 4.893]], "W": [[4.754, 1.265, 1.74], [12.587, 7.251, 6.263], [6.834, 12.433, 2.402], [11.352, 11.979, 3.174], [3.246, 5.502, 3.879], [1.391, 7.311, 3.915], [10.797, 9.389, 6.934], [2.982, 7.726, 6.146], [9.464, 10.604, 2.16], [12.382, 6.73, 2.001], [7.01, 4.745, 10.082], [11.521, 5.894, 4.393], [7.727, 7.431, 12.088], [6.269, 0.597, 12.44], [1.818, 5.396, 6.029], [9.272, 9.56, 12.581]], "Zr": [[2.841, 2.029, 3.767], [9.286, 0.221, 0.623], [10.896, 3.017, 5.01], [10.451, 4.084, 10.301], [8.277, 4.954, 12.637], [5.421, 3.38, 12.064], [11.139, 1.096, 11.138], [3.007, 8.92, 11.488], [7.025, 7.235, 8.554], [3.4, 1.184, 11.686], [3.985, 3.457, 6.086], [2.623, 3.172, 1.045], [9.181, 9.202, 9.79], [3.494, 1.956, 8.684], [0.932, 2.252, 6.502], [8.458, 12.045, 7.116], [11.212, 7.168, 8.819], [8.156, 2.28, 10.876], [6.287, 6.335, 1.872], [11.998, 4.665, 7.453], [6.794, 9.445, 2.233], [4.377, 8.512, 8.629], [5.085, 6.491, 11.385], [11.901, 9.247, 3.944], [1.653, 9.411, 1.673], [12.055, 11.506, 0.635], [7.598, 2.529, 1.791], [12.55, 4.149, 0.003], [11.913, 1.724, 2.111], [11.157, 11.636, 8.726], [1.41, 12.487, 8.181], [1.684, 7.055, 8.727], [2.841, 6.321, 1.266], [9.394, 7.55, 2.39], [10.561, 1.89, 8.045], [6.488, 2.903, 8.016], [4.278, 8.247, 3.57], [11.29, 12.143, 5.879], [0.734, 9.705, 6.874], [6.199, 9.408, 11.3], [10.334, 4.502, 2.343], [0.808, 7.114, 12.062], [0.622, 2.4, 9.834], [5.57, 12.631, 7.397], [9.438, 7.086, 5.8], [4.494, 11.157, 0.656], [6.064, 1.64, 4.68], [5.45, 6.114, 5.672], [7.869, 12.05, 10.31], [2.677, 4.588, 10.92], [3.406, 10.637, 6.689], [1.429, 11.785, 11.285], [4.225, 11.69, 3.82], [7.97, 4.542, 4.434], [0.709, 4.277, 3.312], [4.335, 11.498, 10.026], [6.068, 9.356, 5.97], [10.666, 6.895, 12.117], [8.86, 4.698, 7.736], [2.037, 12.678, 1.689], [4.459, 5.353, 8.481], [9.032, 0.676, 3.972], [8.898, 10.051, 4.662], [12.298, 9.474, 10.666], [5.133, 3.872, 2.865], [1.171, 12.237, 4.612]]}}, "structure_relaxed_by_dft": {"cubic_cell_side_angstrom": 12.708, "positions_angstrom": {"Si": [[10.034, 2.823, 0.16], [8.441, 9.221, 7.261], [2.141, 10.029, 9.201], [7.294, 11.127, 0.251], [10.31, 11.278, 11.268], [1.962, 4.135, 8.234], [11.548, 8.865, 1.004], [4.636, 8.367, 0.824], [0.142, 5.158, 10.075], [2.146, 9.788, 4.367], [8.46, 2.247, 6.245], [8.938, 6.29, 10.169], [3.228, 0.696, 6.056], [0.774, 1.451, 12.468], [7.208, 7.528, 4.149], [5.732, 1.256, 10.009], [6.617, 10.209, 8.65], [6.798, 11.765, 4.899]], "W": [[4.765, 1.334, 1.739], [12.578, 7.253, 6.258], [6.843, 12.4, 2.389], [11.301, 12.014, 3.182], [3.187, 5.499, 3.921], [1.399, 7.357, 3.959], [10.844, 9.435, 6.878], [3.011, 7.769, 6.155], [9.405, 10.597, 2.209], [12.418, 6.738, 2.004], [6.893, 4.77, 10.08], [11.517, 5.96, 4.383], [7.679, 7.412, 12.118], [6.27, 0.635, 12.434], [1.857, 5.452, 6.104], [9.275, 9.546, 12.646]], "Zr": [[2.877, 2.083, 3.752], [9.257, 0.204, 0.65], [10.901, 2.922, 4.966], [10.462, 4.066, 10.334], [8.283, 4.95, 12.697], [5.418, 3.433, 12.164], [11.138, 1.064, 11.152], [2.949, 8.833, 11.449], [7.055, 7.195, 8.497], [3.451, 1.175, 11.681], [3.988, 3.438, 6.118], [2.58, 3.258, 1.021], [9.16, 9.158, 9.852], [3.435, 1.865, 8.641], [0.896, 2.235, 6.454], [8.45, 11.999, 7.142], [11.206, 7.132, 8.822], [8.142, 2.315, 10.875], [6.27, 6.333, 1.858], [11.974, 4.644, 7.373], [6.779, 9.42, 2.224], [4.424, 8.501, 8.642], [4.992, 6.453, 11.424], [11.873, 9.303, 3.92], [1.627, 9.351, 1.613], [12.073, 11.505, 0.684], [7.595, 2.54, 1.785], [12.558, 4.112, 12.677], [11.971, 1.74, 2.071], [11.031, 11.624, 8.75], [1.277, 12.402, 8.078], [1.705, 7.028, 8.747], [2.8, 6.369, 1.299], [9.432, 7.532, 2.399], [10.636, 1.875, 8.056], [6.45, 3.029, 7.939], [4.27, 8.249, 3.571], [11.27, 12.16, 5.882], [0.785, 9.679, 6.835], [6.179, 9.359, 11.286], [10.39, 4.469, 2.337], [0.804, 7.017, 12.022], [0.634, 2.349, 9.785], [5.628, 12.702, 7.333], [9.409, 7.093, 5.83], [4.486, 11.186, 0.621], [6.078, 1.685, 4.617], [5.416, 6.07, 5.67], [7.861, 12.044, 10.336], [2.668, 4.539, 10.913], [3.496, 10.634, 6.658], [1.469, 11.778, 11.286], [4.255, 11.735, 3.772], [8.0, 4.506, 4.474], [0.689, 4.242, 3.442], [4.379, 11.502, 10.017], [6.116, 9.347, 5.981], [10.658, 6.898, 12.102], [8.905, 4.673, 7.793], [2.044, 0.035, 1.69], [4.424, 5.358, 8.486], [9.002, 0.718, 3.938], [8.923, 10.022, 4.679], [12.315, 9.473, 10.614], [5.149, 3.949, 2.878], [1.131, 12.283, 4.609]]}}, "run_times": ["tight r²SCAN relaxation in our DFT code, 6 runs (100 atoms): 21 to 73 s each on 16 vCPUs (AMD EPYC, Intel Xeon).", "r²SCAN relaxations in our DFT code at a strain of each sign, 31 runs (100 atoms): 48 to 246 s each on 16 vCPUs (AMD EPYC, Intel Xeon)."]}